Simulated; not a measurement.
{"formula": "KNaLiPS4", "space_group": "I-4", "property": "refractive index and optical absorption", "method": {"name": "r²SCAN by independent particles, moved to HSE06's gap, without excitons, local fields, phonons or spin–orbit coupling", "program": "dft", "known_error": "In our tests on 54 crystals with direct gaps over 1.2 eV, it missed the refractive index measured below the gap by 3% on average, while Abbe numbers were about a quarter too high, and absorption near the edge was often only half the measured."}, "notes": ["The onsets share the error of HSE06's gap. In our tests on 150 semiconductors to which it gave 1 to 4 eV, HSE06 missed the measured gap by 0.3 eV on average, and was up to about 1 eV too narrow in ionic ones.", "Coordinates of k are in the reciprocal axes of the conventional cell.", "The remaining notes are on the crystal's structure and ground state.", "The gap in r²SCAN is typically 20 to 30% too narrow, by our tests."], "structure": {"cell": {"a": 6.727, "c": 8.096}, "sites": [["K", "2a", 0, 0, 0], ["Na", "2c", 0, 0.5, 0.25], ["Li", "2d", 0, 0.5, 0.75], ["P", "2b", 0, 0, 0.5], ["S", "8g", 0.1586, 0.1969, 0.6421]], "relaxed_in": "r²SCAN", "starting_structure": "a calculated one from the Open Quantum Materials Database"}, "values": {"refractive_index_at_long_wavelengths": 1.97, "electronic_permittivity": 3.89, "refractive_index_at_589_nm": 2.03, "refractive_index_at_589_nm_by_polarisation": {"across c": 2.04, "along c": 2.01}, "birefringence_at_long_wavelengths": 0.028, "birefringence_at_589_nm": 0.031, "abbe_number": 24, "onset_of_direct_absorption_at_1_per_μm_eV": 4.28, "onset_above_band_gap_eV": 0.48, "onset_of_direct_absorption_at_10_per_μm_eV": 5.4, "direct_absorption_at_589_nm_per_μm": 0, "efficiency_of_an_ideal_solar_cell_0.5_μm_thick_by_direct_absorption_percent": 0.0}, "ground_state": {"method": "r²SCAN", "program": "dft", "energy_above_hull_meV_per_atom": 0, "magnetic_order": "none"}, "notes_on_the_results": {"notes": ["Every transition is moved up by 0.74 eV, which makes the least direct gap 3.81 eV, as in HSE06. That is also its band gap.", "The transition across r²SCAN's least direct gap, at the zone-boundary point k = (0, 0, 1), is weak: its Kane energy 2|p|²/m is 0.02 eV, as a mean over polarisations (0.03 across c and 0.00 along c). That is summed over the 2 transitions within about 0.03 eV of the lowest. The first transition at that point whose mean Kane energy is 1 eV or more lies 1.76 eV higher.", "Direct absorption that is under 1 per μm, but can still matter in a thick piece, begins at the least direct gap of 3.81 eV.", "The polarisations' onsets lie close together: their spread, from where one reaches 1 per μm to where all do, is 0.06 eV.", "Up to 11 eV, the mean ε₂, smoothed by 0.1 eV, has peaks of 6.5 at 5.9 eV, 7.5 at 6.8 eV, 7.3 at 8.8 eV and 6.1 at 9.7 eV."]}, "run_times": {"this_property": ["HSE06 single point with band energies (8 atoms, 3×3×3 k-mesh, bands at 4 k-points): 10 s on 16 vCPUs (Intel Xeon).", "r²SCAN single point with independent-particle optics (8 atoms, 108 k-points, 60 bands, k·p interpolation between the k-points): 21 s on 4 vCPUs (AMD EPYC).", "r²SCAN single point with independent-particle optics (8 atoms, 108 k-points, 1 k-point for the optics, 16 empty bands): 8 s on 4 vCPUs (AMD EPYC).", "Together these used 4.6 vCPU-minutes."]}}